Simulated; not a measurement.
{"series": "Zn on Pb's site in different crystals", "what_changes": "the host, in order of its band gap", "about": "These values are gathered from the members' own records, and the series may have further members that aren't given here. A pair of members is compared in the methods that have both. The methods disagree on it if two put it in opposite orders, each by more than any stated margin, and it's otherwise too close to tell if one is within that margin. Signs are counted likewise. A percentage is null where the mean size is within the margin. Agreement between methods doesn't show that they're right.", "quantities": [{"quantity": "the donor level, at which it stops being positive, in eV below the conduction-band bottom", "methods_and_checks": ["Each member is one guest atom in a supercell at one k-point, corrected for the cell's size, and usually by a larger cell in r²SCAN, which in narrow gaps has four. With VASP its structures were searched for in PBEsol and relaxed in r²SCAN, with rVV10 where that is named. The hybrids HSE06 and DD-RSH-CAM, in our DFT code, start mainly from those and from each other's, and r²SCAN's levels are set against HSE06's band edges, so the three aren't independent. Spin–orbit coupling is left out. Where an element has several sites, members may be on different ones. A value that isn't settled is left out, and the members' own records have further doubts. On 104 measured levels r²SCAN was 14% of the gap off on average, which passed our mark. It missed on 3d metals on a site and in Ge. On 105 measured levels HSE06 was 13% of the gap off on average, which passed our mark. It missed on 3d metals on a site, on interstitials and in Ge. On 98 measured levels DD-RSH-CAM was 16% of the gap off on average, which passed our mark. It missed on 3d metals on a site, on interstitials, in Ge, on single acceptors, on interstitial hydrogen and on 3d metals. The tests of the method as it's run here weren't blind: the calculation, and our rules for which values count, were refined after results on those cases had been seen, though nothing was fitted to them. In earlier blind tests against measurement, all three passed our mark on hydrogen and missed it on single donors, and r²SCAN passed it on 3d metals and missed it on single acceptors. A level in the gap is never negative, so the tally of signs says nothing here."], "members": [{"member": "PbSe (Fm-3m)", "note": "None was found in each method."}, {"member": "PbTiO3 (P4mm)", "note": "It rests on a trapped carrier's orbital in r²SCAN. None was found in HSE06. It isn't settled in DD-RSH-CAM.", "r²SCAN": 2.92}, {"member": "Pb2ZrTiO6 (R3m)", "note": "It rests on a trapped carrier's orbital in r²SCAN. It isn't settled in HSE06 and DD-RSH-CAM.", "r²SCAN": 3.38}, {"member": "PbZrO3 (Pbam)", "note": "It is (+2/0) in HSE06. It isn't settled in r²SCAN and DD-RSH-CAM. The host is probably unstable at 0 K.", "HSE06": 3.5}]}, {"quantity": "the acceptor level, at which it turns negative, in eV above the valence-band top", "methods_and_checks": ["Each member is one guest atom in a supercell at one k-point, corrected for the cell's size, and usually by a larger cell in r²SCAN, which in narrow gaps has four. With VASP its structures were searched for in PBEsol and relaxed in r²SCAN, with rVV10 where that is named. The hybrids HSE06 and DD-RSH-CAM, in our DFT code, start mainly from those and from each other's, and r²SCAN's levels are set against HSE06's band edges, so the three aren't independent. Spin–orbit coupling is left out. Where an element has several sites, members may be on different ones. A value that isn't settled is left out, and the members' own records have further doubts. On 104 measured levels r²SCAN was 14% of the gap off on average, which passed our mark. It missed on 3d metals on a site and in Ge. On 105 measured levels HSE06 was 13% of the gap off on average, which passed our mark. It missed on 3d metals on a site, on interstitials and in Ge. On 98 measured levels DD-RSH-CAM was 16% of the gap off on average, which passed our mark. It missed on 3d metals on a site, on interstitials, in Ge, on single acceptors, on interstitial hydrogen and on 3d metals. The tests of the method as it's run here weren't blind: the calculation, and our rules for which values count, were refined after results on those cases had been seen, though nothing was fitted to them. In earlier blind tests against measurement, all three passed our mark on hydrogen and missed it on single donors, and r²SCAN passed it on 3d metals and missed it on single acceptors. A level in the gap is never negative, so the tally of signs says nothing here."], "members": [{"member": "PbSe (Fm-3m)", "note": "None was found in each method."}, {"member": "PbTiO3 (P4mm)", "note": "None was found in r²SCAN and HSE06. It isn't settled in DD-RSH-CAM."}, {"member": "Pb2ZrTiO6 (R3m)", "note": "It is (0/−2) in r²SCAN and DD-RSH-CAM. It isn't settled in HSE06.", "r²SCAN": 3.18, "DD-RSH-CAM": 3.71}, {"member": "PbZrO3 (Pbam)", "note": "It is (0/−2) in r²SCAN and HSE06. It isn't settled in DD-RSH-CAM. The host is probably unstable at 0 K.", "r²SCAN": 3.24, "HSE06": 3.2}]}, {"quantity": "formation energy from the elements at 0 K, with the Fermi level in mid-gap, in eV", "methods_and_checks": ["The guest comes from its element at 0 K, and any atom that it replaces returns to its own, so no compound limits their chemical potentials. The Fermi level is in the middle of HSE06's gap, and each method has its own lowest charge there. The elements have r²SCAN's structures and magnetic orders in each method, but for weak moments and moves worth under 0.05 eV, and any change that r²SCAN found in a larger supercell is added in each. Unless it's noted otherwise, the r²SCAN and rev-vdW-DF2 values are VASP's, shifted by our DFT code's difference from it on single points in r²SCAN. The HSE06 value comes from the same code and supercells as its levels, with no dispersion forces. The rev-vdW-DF2 value comes from single points in VASP on r²SCAN's structures and spins, at each charge within 0.5 eV of the lowest in r²SCAN. HSE06's and rev-vdW-DF2's formation energies haven't been checked against measurements."], "members": [{"member": "PbSe (Fm-3m)", "r²SCAN+rVV10": 0.64, "HSE06": 0.32, "rev-vdW-DF2": 0.62}, {"member": "PbTiO3 (P4mm)", "r²SCAN": 0.6, "HSE06": 0.18, "rev-vdW-DF2": 0.77}, {"member": "Pb2ZrTiO6 (R3m)", "r²SCAN": 0.7, "rev-vdW-DF2": 0.9}, {"member": "PbZrO3 (Pbam)", "note": "The host is probably unstable at 0 K.", "r²SCAN": 0.5, "HSE06": 0.3, "rev-vdW-DF2": 0.53}], "agreement": {"margin": 0.1, "all methods": {"on_each_member's_sign": {"agree": 4, "disagree": 0}, "on_each_pair's_order": {"agree": 1, "disagree": 2, "too_close_to_tell": 2}}, "HSE06 against rev-vdW-DF2": {"on_each_member's_sign": {"agree": 3, "disagree": 0}, "on_each_pair's_order": {"agree": 0, "disagree": 2, "too_close_to_tell": 1}, "mean_difference": -0.373, "mean_absolute_difference_as_percent_of_the_mean_size": 58.3, "mean_absolute_difference_in_changes_between_members_as_percent_of_their_mean_size": 150.0}, "r²SCAN against rev-vdW-DF2": {"on_each_member's_sign": {"agree": 3, "disagree": 0}, "on_each_pair's_order": {"agree": 1, "disagree": 0, "too_close_to_tell": 2}, "mean_difference": -0.133, "mean_absolute_difference_as_percent_of_the_mean_size": 18.2, "mean_absolute_difference_in_changes_between_members_as_percent_of_their_mean_size": 45.9}}}]}